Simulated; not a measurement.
{"material": "amorphous Al₀.₆Zr₀.₄O₁.₄₆N₀.₁₆ on GaN", "family": "amorphous insulators on GaN and silicon carbide", "design": {"channel": "GaN", "host": "Al", "guest": "Zr", "share": 0.4, "nitrogen": 0.1}, "what": "one periodic stack of amorphous Al₀.₆Zr₀.₄O₁.₄₆N₀.₁₆ and GaN(0001), with two interfaces", "formula": "Al27Ga120Zr18H18N127O75", "method": "Quenched from the melt with the learned potential PET-MAD, and partly relaxed in r²SCAN with the channel's inner planes held. The barriers use this stack's line-up, HSE06 edges for the channel, and dielectric-dependent PBE0 edges for the vibrating glass. The channel is two mirrored halves, whose backs are capped with hydrogen and face each other across a gap.", "check_against_measurements": {"summary": "Barriers for holes were compared with 18 photoemission values from three groups, mostly of simple oxides on GaN. A change of insulator within one group's values was 0.63 eV off, against 1.03 eV for predicting no change, but among the metal oxides alone it was hardly better than predicting no change. Barriers for electrons failed the same check (1.6 eV off, no better than no change), and oxynitrides, the interface's own dipole and the other properties are unchecked.", "properties": {"barrier for holes": {"bar": "missed, with an error in a change of 0.63 eV, where 0.5 was allowed and predicting no change gives 1.03", "least_change_taken_as_resolved": "0.65 eV"}}, "failed": {"barrier for electrons": "an error in a change of 1.63 eV, against a bar of 0.50 and 1.60 for predicting no change"}}, "known_limit": "Against 12 measured cases on GaN and SiC, ten of this method's conduction edges were within about 0.8 eV, as often high as low. MgO's was about 3 eV too low, and that of an oxide of Al and Ti 1.5 eV too high. So a change in the barrier for electrons between insulators was no better than predicting none.", "caveats": ["By our own rule, a cell is partly crystallised if its cations' strongest Bragg peak is over half a perfect crystal's. Glassy ones have 0.15 to 0.4 of it, and some lie between.", "The hybrid's gaps of these glasses can miss those of real films by about 2 eV either way. Silica's is 9.9 eV against a measured 8.9 (Afanas'ev and Stesmans, 2000), and MgO's barriers on GaN are 2.3 eV for holes and 0.1 for electrons, against a measured 1.2 and 2.8 (Supardan and colleagues, 2019)."], "against_photoemission": "This very pair wasn't compared. In the check's Al₂O₃ on GaN, the insulator's conduction edge over the channel's valence edge is 0.13 eV above the median of 3 series of measurements (whose values span 0.8 eV), and the barrier for holes is within 0.1 eV of the median of 2 series of measurements (whose values span 0.8 eV). In the check's Al₀.₆₄Ti₀.₃₆O₁.₆₈ on GaN, the insulator's conduction edge over the channel's valence edge is 1.55 eV above one group's measured value, and the barrier for holes is 0.66 eV above one group's measured value. Nitrogen moves the valence edge, and this design may miss by another amount.", "quench_ps": 13.8, "partly_crystallised": false, "strongest_bragg_peak_of_the_cations": 0.325, "barriers_ev": {"electrons": 2.221, "holes": 0.383}, "r2scan_gap_at_one_k_point_ev": 1.599, "largest_force_left_ev_angstrom": 0.09, "structure_from_learned_potential": {"lattice_angstrom": [[9.567, 5.524, 0.0], [-9.567, 5.524, 0.0], [0.0, 0.0, 45.872]], "sites_fractional": [["Ga", 0.0046, 0.5057, 0.6087], ["Ga", 0.1692, 0.8485, 0.6108], ["Ga", 0.9924, 0.0003, 0.6107], ["Ga", 0.1661, 0.3283, 0.6123], ["Ga", 0.329, 0.6688, 0.6132], ["Ga", 0.3324, 0.1692, 0.6121], ["Ga", 0.5099, 0.5023, 0.6132], ["Ga", 0.6669, 0.8341, 0.6093], ["Ga", 0.5022, 0.0025, 0.6104], ["Ga", 0.6614, 0.331, 0.6109], ["Ga", 0.841, 0.673, 0.611], ["Ga", 0.8369, 0.1724, 0.6103], ["N", 0.1698, 0.6779, 0.5976], ["N", 0.3399, 0.0076, 0.5972], ["N", 0.163, 0.1634, 0.5969], ["N", 0.3368, 0.502, 0.6014], ["N", 0.4958, 0.8313, 0.5976], ["N", 0.4999, 0.3359, 0.5967], ["N", 0.6711, 0.6681, 0.5976], ["N", 0.8287, 0.0035, 0.5965], ["N", 0.6685, 0.169, 0.5971], ["N", 0.8319, 0.4999, 0.5987], ["N", 0.9981, 0.8376, 0.5961], ["N", 0.004, 0.3368, 0.5966], ["Ga", 0.1681, 0.6691, 0.555], ["Ga", 0.3343, 0.0015, 0.5549], ["Ga", 0.1663, 0.1661, 0.555], ["Ga", 0.334, 0.5001, 0.5563], ["Ga", 0.4989, 0.8329, 0.555], ["Ga", 0.4995, 0.3334, 0.5549], ["Ga", 0.6671, 0.6661, 0.555], ["Ga", 0.8333, 0.0008, 0.5543], ["Ga", 0.667, 0.1669, 0.5547], ["Ga", 0.8325, 0.4998, 0.5551], ["Ga", 0.9997, 0.834, 0.5543], ["Ga", 0.0007, 0.333, 0.5545], ["N", 0.0, 0.5, 0.5411], ["N", 0.1667, 0.8333, 0.5411], ["N", 0.0, 0.0, 0.5411], ["N", 0.1667, 0.3333, 0.5411], ["N", 0.3333, 0.6667, 0.5411], ["N", 0.3333, 0.1667, 0.5411], ["N", 0.5, 0.5, 0.5411], ["N", 0.6667, 0.8333, 0.5411], ["N", 0.5, 0.0, 0.5411], ["N", 0.6667, 0.3333, 0.5411], ["N", 0.8333, 0.6667, 0.5411], ["N", 0.8333, 0.1667, 0.5411], ["Ga", 0.0, 0.5, 0.4984], ["Ga", 0.1667, 0.8333, 0.4984], ["Ga", 0.0, 0.0, 0.4984], ["Ga", 0.1667, 0.3333, 0.4984], ["Ga", 0.3333, 0.6667, 0.4984], ["Ga", 0.3333, 0.1667, 0.4984], ["Ga", 0.5, 0.5, 0.4984], ["Ga", 0.6667, 0.8333, 0.4984], ["Ga", 0.5, 0.0, 0.4984], ["Ga", 0.6667, 0.3333, 0.4984], ["Ga", 0.8333, 0.6667, 0.4984], ["Ga", 0.8333, 0.1667, 0.4984], ["N", 0.1667, 0.6667, 0.4845], ["N", 0.3333, 1.0, 0.4845], ["N", 0.1667, 0.1667, 0.4845], ["N", 0.3333, 0.5, 0.4845], ["N", 0.5, 0.8333, 0.4845], ["N", 0.5, 0.3333, 0.4845], ["N", 0.6667, 0.6667, 0.4845], ["N", 0.8333, 1.0, 0.4845], ["N", 0.6667, 0.1667, 0.4845], ["N", 0.8333, 0.5, 0.4845], ["N", 0.0, 0.8333, 0.4845], ["N", 1.0, 0.3333, 0.4845], ["Ga", 0.1667, 0.6667, 0.4418], ["Ga", 0.3333, 1.0, 0.4418], ["Ga", 0.1667, 0.1667, 0.4418], ["Ga", 0.3333, 0.5, 0.4418], ["Ga", 0.5, 0.8333, 0.4418], ["Ga", 0.5, 0.3333, 0.4418], ["Ga", 0.6667, 0.6667, 0.4418], ["Ga", 0.8333, 1.0, 0.4418], ["Ga", 0.6667, 0.1667, 0.4418], ["Ga", 0.8333, 0.5, 0.4418], ["Ga", 0.0, 0.8333, 0.4418], ["Ga", 1.0, 0.3333, 0.4418], ["N", 0.0, 0.5, 0.4278], ["N", 0.1667, 0.8333, 0.4278], ["N", 0.0, 0.0, 0.4278], ["N", 0.1667, 0.3333, 0.4278], ["N", 0.3333, 0.6667, 0.4278], ["N", 0.3333, 0.1667, 0.4278], ["N", 0.5, 0.5, 0.4278], ["N", 0.6667, 0.8333, 0.4278], ["N", 0.5, 0.0, 0.4278], ["N", 0.6667, 0.3333, 0.4278], ["N", 0.8333, 0.6667, 0.4278], ["N", 0.8333, 0.1667, 0.4278], ["Ga", 0.0, 0.5, 0.3852], ["Ga", 0.1667, 0.8333, 0.3852], ["Ga", 0.0, 0.0, 0.3852], ["Ga", 0.1667, 0.3333, 0.3852], ["Ga", 0.3333, 0.6667, 0.3852], ["Ga", 0.3333, 0.1667, 0.3852], ["Ga", 0.5, 0.5, 0.3852], ["Ga", 0.6667, 0.8333, 0.3852], ["Ga", 0.5, 0.0, 0.3852], ["Ga", 0.6667, 0.3333, 0.3852], ["Ga", 0.8333, 0.6667, 0.3852], ["Ga", 0.8333, 0.1667, 0.3852], ["N", 0.1667, 0.6667, 0.3712], ["N", 0.3333, 1.0, 0.3712], ["N", 0.1667, 0.1667, 0.3712], ["N", 0.3333, 0.5, 0.3712], ["N", 0.5, 0.8333, 0.3712], ["N", 0.5, 0.3333, 0.3712], ["N", 0.6667, 0.6667, 0.3712], ["N", 0.8333, 1.0, 0.3712], ["N", 0.6667, 0.1667, 0.3712], ["N", 0.8333, 0.5, 0.3712], ["N", 0.0, 0.8333, 0.3712], ["N", 1.0, 0.3333, 0.3712], ["H", 0.3333, 1.0, 0.349], ["H", 0.1667, 0.1667, 0.349], ["H", 0.3333, 0.5, 0.349], ["H", 0.5, 0.8333, 0.349], ["H", 0.6667, 0.6667, 0.349], ["H", 0.6667, 0.1667, 0.349], ["H", 0.8333, 0.5, 0.349], ["H", 0.0, 0.8333, 0.349], ["H", 1.0, 0.3333, 0.349], ["Ga", 0.0004, 0.4942, 0.0012], ["Ga", 0.1665, 0.8267, 0.999], ["Ga", 0.0053, 0.9956, 0.9983], ["Ga", 0.1699, 0.3319, 0.0006], ["Ga", 0.3311, 0.6621, 0.0036], ["Ga", 0.3348, 0.1594, 0.9968], ["Ga", 0.4971, 0.4936, 0.998], ["Ga", 0.667, 0.8272, 0.008], ["Ga", 0.5028, 0.9942, 0.0006], ["Ga", 0.6703, 0.3209, 0.9993], ["Ga", 0.8292, 0.6562, 0.999], ["Ga", 0.8337, 0.1581, 0.0027], ["N", 0.164, 0.6626, 0.015], ["N", 0.3344, 0.9924, 0.0134], ["N", 0.1689, 0.1626, 0.0133], ["N", 0.3333, 0.4962, 0.0152], ["N", 0.5004, 0.8276, 0.0156], ["N", 0.5031, 0.3275, 0.0114], ["N", 0.6648, 0.6589, 0.0141], ["N", 0.8381, 0.9915, 0.0149], ["N", 0.6672, 0.1579, 0.0155], ["N", 0.8321, 0.4919, 0.0141], ["N", 0.9976, 0.8261, 0.0124], ["N", 0.9999, 0.3279, 0.0145], ["Ga", 0.1656, 0.6668, 0.0572], ["Ga", 0.3332, 0.9994, 0.0559], ["Ga", 0.1676, 0.1662, 0.0559], ["Ga", 0.3335, 0.4989, 0.0571], ["Ga", 0.499, 0.8334, 0.0581], ["Ga", 0.5, 0.3318, 0.0551], ["Ga", 0.6662, 0.6633, 0.0572], ["Ga", 0.8359, 0.0004, 0.0578], ["Ga", 0.6664, 0.1662, 0.0573], ["Ga", 0.833, 0.4985, 0.0564], ["Ga", 0.9997, 0.8325, 0.0557], ["Ga", 0.0008, 0.3335, 0.0569], ["N", 0.0, 0.5, 0.0706], ["N", 0.1667, 0.8333, 0.0706], ["N", 0.0, 0.0, 0.0706], ["N", 0.1667, 0.3333, 0.0706], ["N", 0.3333, 0.6667, 0.0706], ["N", 0.3333, 0.1667, 0.0706], ["N", 0.5, 0.5, 0.0706], ["N", 0.6667, 0.8333, 0.0706], ["N", 0.5, 0.0, 0.0706], ["N", 0.6667, 0.3333, 0.0706], ["N", 0.8333, 0.6667, 0.0706], ["N", 0.8333, 0.1667, 0.0706], ["Ga", 0.0, 0.5, 0.1132], ["Ga", 0.1667, 0.8333, 0.1132], ["Ga", 0.0, 0.0, 0.1132], ["Ga", 0.1667, 0.3333, 0.1132], ["Ga", 0.3333, 0.6667, 0.1132], ["Ga", 0.3333, 0.1667, 0.1132], ["Ga", 0.5, 0.5, 0.1132], ["Ga", 0.6667, 0.8333, 0.1132], ["Ga", 0.5, 0.0, 0.1132], ["Ga", 0.6667, 0.3333, 0.1132], ["Ga", 0.8333, 0.6667, 0.1132], ["Ga", 0.8333, 0.1667, 0.1132], ["N", 0.1667, 0.6667, 0.1272], ["N", 0.3333, 1.0, 0.1272], ["N", 0.1667, 0.1667, 0.1272], ["N", 0.3333, 0.5, 0.1272], ["N", 0.5, 0.8333, 0.1272], ["N", 0.5, 0.3333, 0.1272], ["N", 0.6667, 0.6667, 0.1272], ["N", 0.8333, 1.0, 0.1272], ["N", 0.6667, 0.1667, 0.1272], ["N", 0.8333, 0.5, 0.1272], ["N", 0.0, 0.8333, 0.1272], ["N", 1.0, 0.3333, 0.1272], ["Ga", 0.1667, 0.6667, 0.1699], ["Ga", 0.3333, 1.0, 0.1699], ["Ga", 0.1667, 0.1667, 0.1699], ["Ga", 0.3333, 0.5, 0.1699], ["Ga", 0.5, 0.8333, 0.1699], ["Ga", 0.5, 0.3333, 0.1699], ["Ga", 0.6667, 0.6667, 0.1699], ["Ga", 0.8333, 1.0, 0.1699], ["Ga", 0.6667, 0.1667, 0.1699], ["Ga", 0.8333, 0.5, 0.1699], ["Ga", 0.0, 0.8333, 0.1699], ["Ga", 1.0, 0.3333, 0.1699], ["N", 0.0, 0.5, 0.1838], ["N", 0.1667, 0.8333, 0.1838], ["N", 0.0, 0.0, 0.1838], ["N", 0.1667, 0.3333, 0.1838], ["N", 0.3333, 0.6667, 0.1838], ["N", 0.3333, 0.1667, 0.1838], ["N", 0.5, 0.5, 0.1838], ["N", 0.6667, 0.8333, 0.1838], ["N", 0.5, 0.0, 0.1838], ["N", 0.6667, 0.3333, 0.1838], ["N", 0.8333, 0.6667, 0.1838], ["N", 0.8333, 0.1667, 0.1838], ["Ga", 0.0, 0.5, 0.2265], ["Ga", 0.1667, 0.8333, 0.2265], ["Ga", 0.0, 0.0, 0.2265], ["Ga", 0.1667, 0.3333, 0.2265], ["Ga", 0.3333, 0.6667, 0.2265], ["Ga", 0.3333, 0.1667, 0.2265], ["Ga", 0.5, 0.5, 0.2265], ["Ga", 0.6667, 0.8333, 0.2265], ["Ga", 0.5, 0.0, 0.2265], ["Ga", 0.6667, 0.3333, 0.2265], ["Ga", 0.8333, 0.6667, 0.2265], ["Ga", 0.8333, 0.1667, 0.2265], ["N", 0.1667, 0.6667, 0.2404], ["N", 0.3333, 1.0, 0.2404], ["N", 0.1667, 0.1667, 0.2404], ["N", 0.3333, 0.5, 0.2404], ["N", 0.5, 0.8333, 0.2404], ["N", 0.5, 0.3333, 0.2404], ["N", 0.6667, 0.6667, 0.2404], ["N", 0.8333, 1.0, 0.2404], ["N", 0.6667, 0.1667, 0.2404], ["N", 0.8333, 0.5, 0.2404], ["N", 0.0, 0.8333, 0.2404], ["N", 1.0, 0.3333, 0.2404], ["H", 0.3333, 1.0, 0.2627], ["H", 0.1667, 0.1667, 0.2627], ["H", 0.3333, 0.5, 0.2627], ["H", 0.5, 0.8333, 0.2627], ["H", 0.6667, 0.6667, 0.2627], ["H", 0.6667, 0.1667, 0.2627], ["H", 0.8333, 0.5, 0.2627], ["H", 0.0, 0.8333, 0.2627], ["H", 1.0, 0.3333, 0.2627], ["O", 0.5944, 0.8771, 0.6979], ["O", 0.0423, 0.508, 0.6475], ["O", 0.9495, 0.9561, 0.7834], ["O", 0.6014, 0.6429, 0.7641], ["O", 0.0308, 0.0102, 0.9564], ["Al", 0.038, 0.8022, 0.6733], ["O", 0.3923, 0.4027, 0.7583], ["O", 0.8352, 0.2113, 0.6513], ["O", 0.1544, 0.8199, 0.9579], ["O", 0.3289, 0.8278, 0.9136], ["O", 0.8759, 0.6925, 0.6525], ["Al", 0.9632, 0.676, 0.8739], ["N", 0.3275, 0.2032, 0.6515], ["O", 0.2888, 0.8965, 0.8157], ["Al", 0.7307, 0.5793, 0.6739], ["O", 0.5772, 0.8526, 0.8667], ["Zr", 0.1461, 0.1203, 0.6729], ["Al", 0.5899, 0.0178, 0.8739], ["Al", 0.7174, 0.1453, 0.9409], ["O", 0.6153, 0.645, 0.8683], ["Al", 0.6678, 0.1669, 0.6657], ["O", 0.642, 0.9201, 0.7732], ["O", 0.261, 0.5465, 0.9141], ["O", 0.4665, 0.5044, 0.9602], ["O", 0.6948, 0.682, 0.6981], ["O", 0.9897, 0.6225, 0.91], ["O", 0.7153, 0.3833, 0.9044], ["O", 0.4134, 0.7421, 0.8046], ["Al", 0.7212, 0.3359, 0.8686], ["Zr", 0.0303, 0.0233, 0.7369], ["O", 0.1382, 0.7383, 0.693], ["O", 0.9537, 0.0088, 0.6501], ["Zr", 0.4129, 0.1298, 0.8271], ["Al", 0.8043, 0.9678, 0.7943], ["O", 0.5137, 0.7323, 0.9232], ["O", 0.5522, 0.9901, 0.9626], ["Zr", 0.1069, 0.8999, 0.7948], ["O", 0.1772, 0.9695, 0.9032], ["O", 0.6187, 0.2828, 0.6511], ["Al", 0.9861, 0.3223, 0.8168], ["O", 0.1192, 0.2892, 0.6514], ["O", 0.6483, 0.8191, 0.6489], ["O", 0.3341, 0.6999, 0.6558], ["Zr", 0.8228, 0.4818, 0.9379], ["Zr", 0.0189, 0.1843, 0.9386], ["O", 0.4264, 0.0041, 0.8659], ["O", 0.4414, 0.2888, 0.8004], ["O", 0.2712, 0.0651, 0.7175], ["O", 0.1886, 0.1676, 0.7655], ["Zr", 0.2093, 0.6929, 0.8237], ["Al", 0.1032, 0.5429, 0.7652], ["Al", 0.1628, 0.6049, 0.6767], ["Al", 0.4891, 0.8769, 0.9324], ["Al", 0.2115, 0.4099, 0.8487], ["O", 0.2706, 0.5936, 0.8532], ["Al", 0.5575, 0.4684, 0.7832], ["O", 0.0619, 0.1629, 0.8972], ["O", 0.1475, 0.7551, 0.8643], ["O", 0.3606, 0.535, 0.7106], ["Al", 0.9034, 0.1835, 0.8784], ["O", 0.4766, 0.3467, 0.7055], ["O", 0.7123, 0.1951, 0.7577], ["Al", 0.7263, 0.1921, 0.7953], ["O", 0.7165, 0.2909, 0.9606], ["O", 0.4735, 0.5355, 0.8104], ["O", 0.8783, 0.2264, 0.9156], ["Al", 0.2336, 0.3367, 0.7788], ["O", 0.1612, 0.3419, 0.9605], ["N", 0.9052, 0.8038, 0.8677], ["O", 0.1575, 0.9064, 0.6474], ["O", 0.0866, 0.5039, 0.8041], ["Al", 0.1861, 0.3988, 0.7179], ["Al", 0.1736, 0.9809, 0.9428], ["Al", 0.7457, 0.8274, 0.8572], ["N", 0.848, 0.0146, 0.7226], ["O", 0.3264, 0.6799, 0.9634], ["Al", 0.5556, 0.7116, 0.7961], ["O", 0.1573, 0.4154, 0.7564], ["Zr", 0.6686, 0.022, 0.7305], ["O", 0.0077, 0.5107, 0.9604], ["O", 0.5374, 0.0003, 0.6512], ["O", 0.009, 0.6992, 0.8109], ["Zr", 0.1605, 0.6478, 0.9329], ["O", 0.8319, 0.3547, 0.8116], ["N", 0.0752, 0.4436, 0.6983], ["O", 0.6907, 0.1868, 0.7031], ["O", 0.0248, 0.3244, 0.8555], ["O", 0.1443, 0.221, 0.7104], ["N", 0.2216, 0.7356, 0.7658], ["Zr", 0.3821, 0.2097, 0.7479], ["O", 0.6137, 0.3929, 0.7533], ["Zr", 0.7677, 0.3769, 0.7311], ["O", 0.6126, 0.0262, 0.9122], ["Zr", 0.8044, 0.8927, 0.6854], ["O", 0.8654, 0.0168, 0.8627], ["Al", 0.8563, 0.5276, 0.8161], ["O", 0.9342, 0.4925, 0.7536], ["O", 0.8595, 0.1468, 0.803], ["Al", 0.2741, 0.8989, 0.8853], ["Zr", 0.5263, 0.542, 0.7244], ["O", 0.5752, 0.4943, 0.652], ["O", 0.6988, 0.5231, 0.8095], ["O", 0.3245, 0.0306, 0.7727], ["O", 0.065, 0.8614, 0.7518], ["Al", 0.4897, 0.3197, 0.6679], ["Al", 0.3829, 0.5773, 0.9433], ["O", 0.8567, 0.5123, 0.8555], ["Zr", 0.4296, 0.9053, 0.7807], ["O", 0.838, 0.1207, 0.9637], ["Al", 0.5098, 0.8349, 0.6646], ["O", 0.7416, 0.1824, 0.865], ["O", 0.3167, 0.1205, 0.9585], ["Zr", 0.2285, 0.8625, 0.7311], ["O", 0.7757, 0.4824, 0.6958], ["O", 0.7852, 0.607, 0.9608], ["O", 0.3609, 0.4301, 0.8664], ["O", 0.4469, 0.942, 0.7363], ["N", 0.0027, 0.9143, 0.6971], ["O", 0.5569, 0.0839, 0.8081], ["Al", 0.0038, 0.3436, 0.6653], ["O", 0.709, 0.8229, 0.8182], ["Zr", 0.543, 0.4641, 0.8442], ["Zr", 0.4403, 0.6522, 0.8811], ["Zr", 0.0532, 0.0039, 0.8699], ["O", 0.1804, 0.0433, 0.8341], ["O", 0.1643, 0.3274, 0.8137], ["N", 0.5514, 0.289, 0.8529]]}, "structure_after_r2scan": {"lattice_angstrom": [[9.567, 5.524, 0.0], [-9.567, 5.524, 0.0], [0.0, 0.0, 45.872]], "sites_fractional": [["Ga", 0.0045, 0.5077, 0.6089], ["Ga", 0.1686, 0.8497, 0.6112], ["Ga", 0.9926, 0.0022, 0.6113], ["Ga", 0.1657, 0.3304, 0.6126], ["Ga", 0.3289, 0.6712, 0.6136], ["Ga", 0.3317, 0.171, 0.6128], ["Ga", 0.5097, 0.5041, 0.6133], ["Ga", 0.6666, 0.836, 0.6098], ["Ga", 0.5024, 0.0044, 0.6107], ["Ga", 0.6607, 0.3326, 0.6111], ["Ga", 0.8409, 0.675, 0.6114], ["Ga", 0.8369, 0.1744, 0.6107], ["N", 0.17, 0.6795, 0.5976], ["N", 0.3398, 0.0092, 0.5975], ["N", 0.1626, 0.1654, 0.5972], ["N", 0.3367, 0.5043, 0.6014], ["N", 0.4961, 0.8333, 0.5978], ["N", 0.4996, 0.3374, 0.5968], ["N", 0.6713, 0.6703, 0.5978], ["N", 0.8288, 0.0053, 0.5967], ["N", 0.6686, 0.1708, 0.5972], ["N", 0.8315, 0.5017, 0.5988], ["N", 0.998, 0.8395, 0.5962], ["N", 0.0036, 0.3386, 0.5966], ["Ga", 0.1683, 0.6694, 0.5551], ["Ga", 0.3344, 0.0018, 0.5552], ["Ga", 0.1662, 0.1662, 0.5553], ["Ga", 0.334, 0.5004, 0.5565], ["Ga", 0.4989, 0.8331, 0.5552], ["Ga", 0.4993, 0.3334, 0.5551], ["Ga", 0.6672, 0.6665, 0.5552], ["Ga", 0.8333, 0.001, 0.5547], ["Ga", 0.667, 0.1671, 0.5548], ["Ga", 0.8323, 0.5, 0.5554], ["Ga", 0.9996, 0.8343, 0.5546], ["Ga", 0.0007, 0.3332, 0.5547], ["N", 0.0, 0.5, 0.5411], ["N", 0.1667, 0.8333, 0.5411], ["N", 0.0, 0.0, 0.5411], ["N", 0.1667, 0.3333, 0.5411], ["N", 0.3333, 0.6667, 0.5411], ["N", 0.3333, 0.1667, 0.5411], ["N", 0.5, 0.5, 0.5411], ["N", 0.6667, 0.8333, 0.5411], ["N", 0.5, 0.0, 0.5411], ["N", 0.6667, 0.3333, 0.5411], ["N", 0.8333, 0.6667, 0.5411], ["N", 0.8333, 0.1667, 0.5411], ["Ga", 0.0, 0.5, 0.4984], ["Ga", 0.1667, 0.8333, 0.4984], ["Ga", 0.0, 0.0, 0.4984], ["Ga", 0.1667, 0.3333, 0.4984], ["Ga", 0.3333, 0.6667, 0.4984], ["Ga", 0.3333, 0.1667, 0.4984], ["Ga", 0.5, 0.5, 0.4984], ["Ga", 0.6667, 0.8333, 0.4984], ["Ga", 0.5, 0.0, 0.4984], ["Ga", 0.6667, 0.3333, 0.4984], ["Ga", 0.8333, 0.6667, 0.4984], ["Ga", 0.8333, 0.1667, 0.4984], ["N", 0.1667, 0.6667, 0.4845], ["N", 0.3333, 1.0, 0.4845], ["N", 0.1667, 0.1667, 0.4845], ["N", 0.3333, 0.5, 0.4845], ["N", 0.5, 0.8333, 0.4845], ["N", 0.5, 0.3333, 0.4845], ["N", 0.6667, 0.6667, 0.4845], ["N", 0.8333, 1.0, 0.4845], ["N", 0.6667, 0.1667, 0.4845], ["N", 0.8333, 0.5, 0.4845], ["N", 0.0, 0.8333, 0.4845], ["N", 1.0, 0.3333, 0.4845], ["Ga", 0.1667, 0.6667, 0.4418], ["Ga", 0.3333, 1.0, 0.4418], ["Ga", 0.1667, 0.1667, 0.4418], ["Ga", 0.3333, 0.5, 0.4418], ["Ga", 0.5, 0.8333, 0.4418], ["Ga", 0.5, 0.3333, 0.4418], ["Ga", 0.6667, 0.6667, 0.4418], ["Ga", 0.8333, 1.0, 0.4418], ["Ga", 0.6667, 0.1667, 0.4418], ["Ga", 0.8333, 0.5, 0.4418], ["Ga", 0.0, 0.8333, 0.4418], ["Ga", 1.0, 0.3333, 0.4418], ["N", 0.0, 0.5, 0.4278], ["N", 0.1667, 0.8333, 0.4278], ["N", 0.0, 0.0, 0.4278], ["N", 0.1667, 0.3333, 0.4278], ["N", 0.3333, 0.6667, 0.4278], ["N", 0.3333, 0.1667, 0.4278], ["N", 0.5, 0.5, 0.4278], ["N", 0.6667, 0.8333, 0.4278], ["N", 0.5, 0.0, 0.4278], ["N", 0.6667, 0.3333, 0.4278], ["N", 0.8333, 0.6667, 0.4278], ["N", 0.8333, 0.1667, 0.4278], ["Ga", 0.0, 0.5, 0.3852], ["Ga", 0.1667, 0.8333, 0.3852], ["Ga", 0.0, 0.0, 0.3852], ["Ga", 0.1667, 0.3333, 0.3852], ["Ga", 0.3333, 0.6667, 0.3852], ["Ga", 0.3333, 0.1667, 0.3852], ["Ga", 0.5, 0.5, 0.3852], ["Ga", 0.6667, 0.8333, 0.3852], ["Ga", 0.5, 0.0, 0.3852], ["Ga", 0.6667, 0.3333, 0.3852], ["Ga", 0.8333, 0.6667, 0.3852], ["Ga", 0.8333, 0.1667, 0.3852], ["N", 0.1667, 0.6667, 0.3712], ["N", 0.3333, 1.0, 0.3712], ["N", 0.1667, 0.1667, 0.3712], ["N", 0.3333, 0.5, 0.3712], ["N", 0.5, 0.8333, 0.3712], ["N", 0.5, 0.3333, 0.3712], ["N", 0.6667, 0.6667, 0.3712], ["N", 0.8333, 1.0, 0.3712], ["N", 0.6667, 0.1667, 0.3712], ["N", 0.8333, 0.5, 0.3712], ["N", 0.0, 0.8333, 0.3712], ["N", 1.0, 0.3333, 0.3712], ["H", 0.3333, 1.0, 0.349], ["H", 0.1667, 0.1667, 0.349], ["H", 0.3333, 0.5, 0.349], ["H", 0.5, 0.8333, 0.349], ["H", 0.6667, 0.6667, 0.349], ["H", 0.6667, 0.1667, 0.349], ["H", 0.8333, 0.5, 0.349], ["H", 0.0, 0.8333, 0.349], ["H", 1.0, 0.3333, 0.349], ["Ga", 1.0, 0.4965, 0.0005], ["Ga", 0.1664, 0.8293, 0.9987], ["Ga", 0.0049, 0.998, 0.998], ["Ga", 0.1692, 0.3336, 0.0004], ["Ga", 0.3301, 0.6638, 0.0032], ["Ga", 0.3342, 0.1616, 0.9969], ["Ga", 0.497, 0.4969, 0.9976], ["Ga", 0.6668, 0.8292, 0.0073], ["Ga", 0.5026, 0.9963, 0.0005], ["Ga", 0.6703, 0.3237, 0.9991], ["Ga", 0.8293, 0.6591, 0.999], ["Ga", 0.8332, 0.1605, 0.0024], ["N", 0.1633, 0.6646, 0.0148], ["N", 0.3345, 0.9945, 0.0134], ["N", 0.1685, 0.1646, 0.0133], ["N", 0.3327, 0.4979, 0.0151], ["N", 0.5002, 0.8294, 0.0155], ["N", 0.5028, 0.3302, 0.0112], ["N", 0.6646, 0.661, 0.0142], ["N", 0.8378, 0.9938, 0.0147], ["N", 0.6671, 0.1603, 0.0155], ["N", 0.8322, 0.4942, 0.014], ["N", 0.998, 0.8291, 0.0124], ["N", 0.9995, 0.3303, 0.0143], ["Ga", 0.1654, 0.6669, 0.0569], ["Ga", 0.3331, 0.9995, 0.0558], ["Ga", 0.1674, 0.1665, 0.0558], ["Ga", 0.3333, 0.4991, 0.0568], ["Ga", 0.4989, 0.8335, 0.0579], ["Ga", 0.5, 0.3323, 0.0549], ["Ga", 0.6662, 0.6637, 0.057], ["Ga", 0.836, 0.0006, 0.0575], ["Ga", 0.6664, 0.1665, 0.0571], ["Ga", 0.833, 0.4988, 0.0562], ["Ga", 0.9998, 0.8329, 0.0556], ["Ga", 0.0008, 0.334, 0.0567], ["N", 0.0, 0.5, 0.0706], ["N", 0.1667, 0.8333, 0.0706], ["N", 0.0, 0.0, 0.0706], ["N", 0.1667, 0.3333, 0.0706], ["N", 0.3333, 0.6667, 0.0706], ["N", 0.3333, 0.1667, 0.0706], ["N", 0.5, 0.5, 0.0706], ["N", 0.6667, 0.8333, 0.0706], ["N", 0.5, 0.0, 0.0706], ["N", 0.6667, 0.3333, 0.0706], ["N", 0.8333, 0.6667, 0.0706], ["N", 0.8333, 0.1667, 0.0706], ["Ga", 0.0, 0.5, 0.1132], ["Ga", 0.1667, 0.8333, 0.1132], ["Ga", 0.0, 0.0, 0.1132], ["Ga", 0.1667, 0.3333, 0.1132], ["Ga", 0.3333, 0.6667, 0.1132], ["Ga", 0.3333, 0.1667, 0.1132], ["Ga", 0.5, 0.5, 0.1132], ["Ga", 0.6667, 0.8333, 0.1132], ["Ga", 0.5, 0.0, 0.1132], ["Ga", 0.6667, 0.3333, 0.1132], ["Ga", 0.8333, 0.6667, 0.1132], ["Ga", 0.8333, 0.1667, 0.1132], ["N", 0.1667, 0.6667, 0.1272], ["N", 0.3333, 1.0, 0.1272], ["N", 0.1667, 0.1667, 0.1272], ["N", 0.3333, 0.5, 0.1272], ["N", 0.5, 0.8333, 0.1272], ["N", 0.5, 0.3333, 0.1272], ["N", 0.6667, 0.6667, 0.1272], ["N", 0.8333, 1.0, 0.1272], ["N", 0.6667, 0.1667, 0.1272], ["N", 0.8333, 0.5, 0.1272], ["N", 0.0, 0.8333, 0.1272], ["N", 1.0, 0.3333, 0.1272], ["Ga", 0.1667, 0.6667, 0.1699], ["Ga", 0.3333, 1.0, 0.1699], ["Ga", 0.1667, 0.1667, 0.1699], ["Ga", 0.3333, 0.5, 0.1699], ["Ga", 0.5, 0.8333, 0.1699], ["Ga", 0.5, 0.3333, 0.1699], ["Ga", 0.6667, 0.6667, 0.1699], ["Ga", 0.8333, 1.0, 0.1699], ["Ga", 0.6667, 0.1667, 0.1699], ["Ga", 0.8333, 0.5, 0.1699], ["Ga", 0.0, 0.8333, 0.1699], ["Ga", 1.0, 0.3333, 0.1699], ["N", 0.0, 0.5, 0.1838], ["N", 0.1667, 0.8333, 0.1838], ["N", 0.0, 0.0, 0.1838], ["N", 0.1667, 0.3333, 0.1838], ["N", 0.3333, 0.6667, 0.1838], ["N", 0.3333, 0.1667, 0.1838], ["N", 0.5, 0.5, 0.1838], ["N", 0.6667, 0.8333, 0.1838], ["N", 0.5, 0.0, 0.1838], ["N", 0.6667, 0.3333, 0.1838], ["N", 0.8333, 0.6667, 0.1838], ["N", 0.8333, 0.1667, 0.1838], ["Ga", 0.0, 0.5, 0.2265], ["Ga", 0.1667, 0.8333, 0.2265], ["Ga", 0.0, 0.0, 0.2265], ["Ga", 0.1667, 0.3333, 0.2265], ["Ga", 0.3333, 0.6667, 0.2265], ["Ga", 0.3333, 0.1667, 0.2265], ["Ga", 0.5, 0.5, 0.2265], ["Ga", 0.6667, 0.8333, 0.2265], ["Ga", 0.5, 0.0, 0.2265], ["Ga", 0.6667, 0.3333, 0.2265], ["Ga", 0.8333, 0.6667, 0.2265], ["Ga", 0.8333, 0.1667, 0.2265], ["N", 0.1667, 0.6667, 0.2404], ["N", 0.3333, 1.0, 0.2404], ["N", 0.1667, 0.1667, 0.2404], ["N", 0.3333, 0.5, 0.2404], ["N", 0.5, 0.8333, 0.2404], ["N", 0.5, 0.3333, 0.2404], ["N", 0.6667, 0.6667, 0.2404], ["N", 0.8333, 1.0, 0.2404], ["N", 0.6667, 0.1667, 0.2404], ["N", 0.8333, 0.5, 0.2404], ["N", 0.0, 0.8333, 0.2404], ["N", 1.0, 0.3333, 0.2404], ["H", 0.3333, 1.0, 0.2627], ["H", 0.1667, 0.1667, 0.2627], ["H", 0.3333, 0.5, 0.2627], ["H", 0.5, 0.8333, 0.2627], ["H", 0.6667, 0.6667, 0.2627], ["H", 0.6667, 0.1667, 0.2627], ["H", 0.8333, 0.5, 0.2627], ["H", 0.0, 0.8333, 0.2627], ["H", 1.0, 0.3333, 0.2627], ["O", 0.5929, 0.8832, 0.6986], ["O", 0.0431, 0.5143, 0.6476], ["O", 0.9481, 0.9668, 0.784], ["O", 0.6006, 0.6549, 0.7639], ["O", 0.0298, 0.0152, 0.9564], ["Al", 0.0382, 0.8093, 0.6739], ["O", 0.3904, 0.413, 0.7584], ["O", 0.8355, 0.2179, 0.6513], ["O", 0.1542, 0.826, 0.9579], ["O", 0.3276, 0.8361, 0.9134], ["O", 0.8761, 0.6982, 0.6528], ["Al", 0.9626, 0.6874, 0.8738], ["N", 0.327, 0.2084, 0.6519], ["O", 0.2885, 0.9074, 0.8161], ["Al", 0.7303, 0.5856, 0.6741], ["O", 0.5746, 0.8639, 0.8666], ["Zr", 0.1468, 0.1294, 0.6738], ["Al", 0.5883, 0.0296, 0.8736], ["Al", 0.717, 0.1524, 0.9407], ["O", 0.6149, 0.656, 0.8681], ["Al", 0.6682, 0.1723, 0.6661], ["O", 0.6414, 0.9307, 0.7739], ["O", 0.2599, 0.5536, 0.9139], ["O", 0.4685, 0.5153, 0.9601], ["O", 0.6935, 0.688, 0.698], ["O", 0.9886, 0.6307, 0.9098], ["O", 0.7132, 0.3924, 0.9044], ["O", 0.4126, 0.7531, 0.805], ["Al", 0.719, 0.3469, 0.8685], ["Zr", 0.0283, 0.0315, 0.7379], ["O", 0.1388, 0.7462, 0.6936], ["O", 0.9548, 0.0155, 0.6504], ["Zr", 0.4113, 0.1408, 0.8272], ["Al", 0.8038, 0.9788, 0.795], ["O", 0.5131, 0.7414, 0.923], ["O", 0.5519, 0.995, 0.9625], ["Zr", 0.1058, 0.9099, 0.7954], ["O", 0.1758, 0.9787, 0.9033], ["O", 0.6167, 0.2855, 0.6512], ["Al", 0.9845, 0.3334, 0.8169], ["O", 0.1188, 0.2955, 0.6516], ["O", 0.6476, 0.8234, 0.6494], ["O", 0.3334, 0.7058, 0.6558], ["Zr", 0.8216, 0.4891, 0.9375], ["Zr", 0.0171, 0.1896, 0.9383], ["O", 0.4253, 0.0175, 0.8664], ["O", 0.4415, 0.2997, 0.8005], ["O", 0.2688, 0.0755, 0.7178], ["O", 0.1875, 0.1788, 0.7659], ["Zr", 0.2086, 0.7037, 0.8237], ["Al", 0.1018, 0.554, 0.7654], ["Al", 0.1616, 0.6118, 0.6771], ["Al", 0.4888, 0.8857, 0.9318], ["Al", 0.2095, 0.4209, 0.849], ["O", 0.2689, 0.6044, 0.8533], ["Al", 0.557, 0.48, 0.7832], ["O", 0.0615, 0.176, 0.8969], ["O", 0.1466, 0.7664, 0.8643], ["O", 0.3594, 0.5449, 0.7108], ["Al", 0.9026, 0.1955, 0.8784], ["O", 0.4744, 0.3547, 0.7057], ["O", 0.7109, 0.2045, 0.7579], ["Al", 0.725, 0.2028, 0.7956], ["O", 0.7161, 0.2972, 0.9605], ["O", 0.4723, 0.5469, 0.81], ["O", 0.877, 0.2354, 0.9157], ["Al", 0.2323, 0.348, 0.7792], ["O", 0.1596, 0.3451, 0.9605], ["N", 0.9041, 0.8155, 0.8682], ["O", 0.1569, 0.9083, 0.6475], ["O", 0.085, 0.5147, 0.8042], ["Al", 0.1848, 0.4084, 0.7183], ["Al", 0.1726, 0.9866, 0.9428], ["Al", 0.7449, 0.8379, 0.8574], ["N", 0.8455, 0.0198, 0.7229], ["O", 0.3225, 0.6834, 0.9634], ["Al", 0.5551, 0.7237, 0.796], ["O", 0.156, 0.4263, 0.7567], ["Zr", 0.6672, 0.0298, 0.731], ["O", 0.0071, 0.5164, 0.96], ["O", 0.539, 0.0051, 0.6513], ["O", 0.008, 0.7095, 0.8113], ["Zr", 0.1593, 0.6541, 0.9322], ["O", 0.8304, 0.3653, 0.8118], ["N", 0.073, 0.4509, 0.6985], ["O", 0.6913, 0.1937, 0.7033], ["O", 0.0229, 0.3372, 0.8556], ["O", 0.1417, 0.2301, 0.7107], ["N", 0.2212, 0.7463, 0.7663], ["Zr", 0.3802, 0.22, 0.7483], ["O", 0.6119, 0.4037, 0.7532], ["Zr", 0.7667, 0.3854, 0.7316], ["O", 0.6112, 0.036, 0.912], ["Zr", 0.8048, 0.8986, 0.6859], ["O", 0.8639, 0.0277, 0.863], ["Al", 0.855, 0.5383, 0.8161], ["O", 0.9327, 0.5024, 0.7538], ["O", 0.8584, 0.1577, 0.8033], ["Al", 0.273, 0.9092, 0.8853], ["Zr", 0.5249, 0.5512, 0.7246], ["O", 0.5757, 0.4984, 0.6518], ["O", 0.6988, 0.5357, 0.8093], ["O", 0.3218, 0.0394, 0.7727], ["O", 0.0644, 0.8716, 0.7527], ["Al", 0.4895, 0.3248, 0.6684], ["Al", 0.3833, 0.5857, 0.9427], ["O", 0.8545, 0.5236, 0.8556], ["Zr", 0.4287, 0.9162, 0.7812], ["O", 0.8363, 0.125, 0.9634], ["Al", 0.5097, 0.8395, 0.6653], ["O", 0.7401, 0.1938, 0.8651], ["O", 0.3163, 0.125, 0.9586], ["Zr", 0.2276, 0.8724, 0.7317], ["O", 0.7726, 0.4866, 0.6957], ["O", 0.7856, 0.6144, 0.9609], ["O", 0.3598, 0.4412, 0.8662], ["O", 0.4457, 0.9524, 0.737], ["N", 0.0025, 0.9213, 0.6975], ["O", 0.5561, 0.0952, 0.8086], ["Al", 0.0039, 0.3506, 0.6657], ["O", 0.7078, 0.8334, 0.8186], ["Zr", 0.5413, 0.4745, 0.8438], ["Zr", 0.44, 0.6631, 0.8805], ["Zr", 0.0514, 0.0143, 0.8702], ["O", 0.179, 0.0527, 0.8346], ["O", 0.163, 0.3383, 0.814], ["N", 0.5495, 0.3001, 0.8529]]}, "definitions": "The barrier for holes is the channel's valence edge less the insulator's, and that for electrons is the insulator's conduction edge less the channel's. By our own rule, the glass's valence edge passes over one filled level for every 20 anions, which in oxides usually puts it 0.2 to 0.7 eV under the highest, and with nitrogen can put it further. Its conduction edge passes over up to as many empty levels that are spread over fewer than ten atoms.", "run_times": ["r²SCAN and HSE06 on the channel's crystal (4 atoms): 11 s on 16 vCPUs (Intel Xeon).", "melt, quench and vibrations of the glass with PET-MAD, 6 runs (118 atoms): 1,166 to 4,016 s each on 4 vCPUs (AMD EPYC, Intel Xeon).", "r²SCAN relaxation of the glass in the DFT code, 6 runs (118 atoms): 136 to 766 s each on 16 vCPUs (AMD EPYC, Intel Xeon).", "levels of the glass in the DFT code, once with HSE06 and twice with dielectric-dependent PBE0, 6 runs (118 atoms): 195 to 764 s each on 16 vCPUs (AMD EPYC, Intel Xeon).", "melt and quench of the insulator on the channel with PET-MAD, 10 runs (295 atoms): 1,204 to 1,750 s each on 16 vCPUs (AMD EPYC, Intel Xeon).", "r²SCAN relaxation of the stack in the DFT code, 10 runs (385 atoms): 396 to 827 s each on 16 vCPUs (Intel Xeon)."]}